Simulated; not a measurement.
{"subject": "Diffusion of Ni along the coincidence interface of Mo(110) with Ti-terminated TiN(111)", "series": ["Solutes and the host's own atoms diffusing along the coincidence interface of Mo(110) with Ti-terminated TiN(111), in which the moving element changes", "Diffusion of Ni along interfaces of Mo (bcc), in which the liner or cap changes"], "method": "Plane-wave PAW r²SCAN, at a cutoff of 510 eV, with no spin–orbit coupling, zero-point energy, tunnelling or entropy. The periodic cell has 175 sites and one defect, 7.7 Å from its images. Its size is fixed, as are the atoms at its second interface, 13.5 Å away through the Mo and 9.6 Å on the other side. The perfect crystal's cell has 128 sites, and meshes that are about as dense. A learned potential proposed the defect's forms and the hops between them, some of several atoms at once, from 4.5 Å into the Mo, where heights are negative, to 1.0 Å beyond the interface. The guest wasn't tried on the sites of the TiN or inside that, where it may lie lower. An optimiser of ours then relaxed on r²SCAN's forces the forms that might be lowest, and the forms and saddles of the lowest routes, aiming at 0.03 eV/Å, on 4 k-points and with a Gaussian smearing of 0.25 eV. Hops in which atoms pass from site to site in a ring round the cell were left out. Each relaxed hop was traced from end to end, in steps that move no atom by more than about 1 Å, so a short one may have no points but its ends and its top. No frequencies were calculated. Each energy is a single point on 24 k-points, with a search for lower electronic states, extrapolated from a smearing of 0.15 eV. There the program solves a few k-points and interpolates to the rest, and the search's trials take a coarser mesh. The other methods are such single points on r²SCAN's deciding structures, on 24 k-points, scaled to their own volume of Mo: PBEsol (480 eV, lengths × 0.9932) and RPBE (480 eV, lengths × 1.008). Lengths, charges and moments are r²SCAN's. A route is a chain of hops that carries Ni on without end, at least partly along the named direction, and its migration barrier is its highest point over that defect's lowest form. A guest and its vacancy or extra atom travel together, within about half the cell's width, so routes on which they part are left out. Each activation energy counts from the lowest state in its own cell, so where the interface binds the mover it can have a higher one than the crystal and still carry more. An activation energy adds the cost of forming that defect from the lowest state of Ni in the same cell, with the host's atoms taken from or given to the perfect crystal.", "known_errors": "In random cases without a gap, a second search, twice as hard and on another potential, changed the easiest direction's value by 0.03 eV on average (2% of the mean value), and by over 0.1 eV in 4 of 32, and the other direction's by 0.02 eV on average (1% of the mean value), and by over 0.1 eV in 3 of 32. In tests, mostly of metals' grain boundaries, a new search in a cell of about twice the area changed the easiest direction's value by 0.15 eV on average (8% of the mean value), and by over 0.1 eV in 7 of 12, and the other direction's by 0.13 eV on average (6% of the mean value), and by over 0.1 eV in 3 of 11. One ordered boundary or interface at 0 K isn't a real one, which is more disordered and has many routes.", "lab_check": "This sort missed its lab check, of activation energies along wires' interfaces. Differences between liners or caps were off by 0.39 eV, or 128% of their measured size. Real liners and caps are often amorphous, and ours are crystals.", "clean_interface": {"method": "r²SCAN", "surface_cells_of_wire_and_partner": [14, 13], "angle_between_their_shortest_lattice_vectors_deg": 0.8, "wire_strain_percent": 0, "partner_principal_strains_percent": [0.2, -2.7], "wire_thickness_A": 13.5, "partner_thickness_A": 9.7, "wire_atoms_in_a_full_layer": 14, "wire_atoms_added_at_the_interface": 0, "wires_outer_layers": [{"atoms": 14, "spacing_from_the_partners_first_layer_A": 2.35}], "pairs_across_the_interface": {"Mo-N": {"shortest_A": 3.59}, "Mo-Ti": {"shortest_A": 2.71, "within_3.77_A": {"pairs_per_nm2": 51.9, "mean_A": 3.07}}}, "work_of_separation_J_m2": 5.09, "work_of_parting_one_layer_within_the_wire_J_m2": 6.05, "found_by": "learned potentials' searches over translations and the number of the wire's atoms, with the lowest forms relaxed in r²SCAN. The orientation and termination were chosen, and the interface was kept sharp."}, "in_the_perfect_crystal": [{"defect": "Ni on a site", "searched": {"PET-MAD": {"starts": 5, "forms": 1}, "r²SCAN": {"forms": 1}}, "forms": [{"form": "A", "Ni": {"neighbours_A": {"Mo": [2.73, 2.73, 2.73, 2.74, 2.74, 2.74, 2.74, 2.74, 3.09, 3.09, 3.1, 3.1, 3.1, 3.1]}, "next_atom_beyond_those_A": 4.44, "Voronoi_volume_A3": 15.5, "from_the_nearest_Mo_site_A": 0.01, "Bader_charge_e": -0.45, "moment_muB": -0.0}, "over_the_lowest_form_eV": {"r²SCAN": 0.0}}], "lowest_form_over_the_lowest_state_of_Ni_here_eV": {"r²SCAN": 0.0, "PBEsol": 0.0, "RPBE": 0.0}}, {"defect": "Ni in place of Mo, with one Mo vacancy", "searched": {"PET-MAD": {"starts": 25, "forms": 6, "paths": 13}, "r²SCAN": {"forms": 5, "paths": 2}}, "forms": [{"form": "A", "Ni": {"neighbours_A": {"Mo": [2.71, 2.71, 2.72, 2.72, 2.73, 2.73, 2.73, 3.08, 3.08, 3.08, 3.1, 3.1, 3.1]}, "next_atom_beyond_those_A": 4.43, "Voronoi_volume_A3": 16.8, "from_the_nearest_Mo_site_A": 0.01, "Bader_charge_e": -0.47, "moment_muB": 0.0}, "emptiest_Mo_site_before_it_was_emptied": {"neighbours_A": {"Mo": [2.73, 2.73, 2.73, 2.73, 2.73, 2.73, 2.73, 2.73, 3.15, 3.15, 3.15, 3.15, 3.15, 3.15]}, "next_atom_beyond_those_A": 4.46, "Voronoi_volume_A3": 15.6}, "nearest_atom_to_that_site_now_A": 2.66, "Ni_to_that_A": 2.73, "over_the_lowest_form_eV": {"r²SCAN": 0.0}}, {"form": "B", "Ni": {"neighbours_A": {"Mo": [2.7, 2.71, 2.71, 2.71, 2.74, 2.74, 2.74, 2.74, 3.08, 3.09, 3.09, 3.09, 3.12]}, "next_atom_beyond_those_A": 4.41, "Voronoi_volume_A3": 15.7, "from_the_nearest_Mo_site_A": 0.01, "Bader_charge_e": -0.54, "moment_muB": -0.0}, "emptiest_Mo_site_before_it_was_emptied": {"neighbours_A": {"Mo": [2.73, 2.73, 2.73, 2.73, 2.73, 2.73, 2.73, 2.73, 3.15, 3.15, 3.15, 3.15, 3.15, 3.15]}, "next_atom_beyond_those_A": 4.46, "Voronoi_volume_A3": 15.6}, "nearest_atom_to_that_site_now_A": 2.7, "Ni_to_that_A": 3.14, "over_the_lowest_form_eV": {"r²SCAN": 0.31}}], "lowest_form_over_the_lowest_state_of_Ni_here_eV": {"r²SCAN": 2.83, "PBEsol": 2.77, "RPBE": 2.55}, "main_hops": [{"hop": 1, "between_forms": ["A", "A"], "atoms_that_move_A": [["Ni", 2.74]], "Ni_at_the_top": {"neighbours_A": {"Mo": [2.61, 2.62, 2.62, 2.62, 2.62, 2.62]}, "next_atom_beyond_those_A": 3.37, "Voronoi_volume_A3": 18.7, "Bader_charge_e": -0.34, "moment_muB": 0.17}, "top_over_its_two_ends_eV": {"r²SCAN": [0.74, 0.74]}, "top_over_the_lowest_form_eV": {"r²SCAN": 0.74}}, {"hop": 2, "between_forms": ["A", "B"], "atoms_that_move_A": [["Mo", 2.63]], "Mo_at_the_top": {"neighbours_A": {"Mo": [2.58, 2.59, 2.73, 2.73, 2.75], "Ni": [2.61]}, "next_atom_beyond_those_A": 3.11, "Voronoi_volume_A3": 19.0, "Bader_charge_e": 0.18, "moment_muB": 0.0}, "top_over_its_two_ends_eV": {"r²SCAN": [1.22, 0.91]}, "top_over_the_lowest_form_eV": {"r²SCAN": 1.22}}], "lowest_route_in_any_direction": {"hops_in_a_repeat": 5, "repeat_A": 2.74, "highest_hop": 2, "migration_barrier_eV": {"r²SCAN": 1.22, "PBEsol": 1.09, "RPBE": 1.08}}}, {"defect": "Ni as an interstitial, or on a site beside an interstitial Mo atom", "searched": {"PET-MAD": {"starts": 62, "forms": 6, "paths": 277}, "r²SCAN": {"forms": 1, "paths": 1, "further_tops_looked_at": 6}}, "forms": [{"form": "A", "Ni": {"neighbours_A": {"Mo": [2.18, 2.18, 2.18, 2.18]}, "next_atom_beyond_those_A": 2.81, "Voronoi_volume_A3": 12.2, "from_the_nearest_Mo_site_A": 1.75, "Bader_charge_e": -0.78, "moment_muB": 0.0}, "over_the_lowest_form_eV": {"r²SCAN": 0.0}}], "lowest_form_over_the_lowest_state_of_Ni_here_eV": {"r²SCAN": 4.49, "PBEsol": 4.59, "RPBE": 4.4}, "main_hops": [{"hop": 1, "between_forms": ["A", "A"], "atoms_that_move_A": [["Ni", 2.21]], "Ni_at_the_top": {"neighbours_A": {"Mo": [2.11, 2.18, 2.19, 2.43, 2.5]}, "next_atom_beyond_those_A": 3.02, "Voronoi_volume_A3": 12.6, "Bader_charge_e": -0.74, "moment_muB": 0.0}, "top_over_its_two_ends_eV": {"r²SCAN": [0.07, 0.07]}, "top_over_the_lowest_form_eV": {"r²SCAN": 0.07}}], "lowest_route_in_any_direction": {"hops_in_a_repeat": 2, "repeat_A": 3.15, "highest_hop": 1, "migration_barrier_eV": {"r²SCAN": 0.07, "PBEsol": 0.06, "RPBE": 0.05}}}], "at_the_interface": [{"defect": "Ni on a site", "searched": {"PET-MAD": {"starts": 44, "forms": 28}, "r²SCAN": {"forms": 10}}, "forms": [{"form": "A", "Ni": {"height_A": -1.21, "neighbours_A": {"Mo": [2.66, 2.67, 2.69, 2.7, 2.74, 2.82, 3.04, 3.07, 3.08, 3.22], "Ti": [2.69, 3.01, 3.1]}, "next_atom_beyond_those_A": 3.56, "Voronoi_volume_A3": 15.9, "from_the_nearest_Mo_site_A": 0.07, "Bader_charge_e": -0.73, "moment_muB": 0.0}, "over_the_lowest_form_eV": {"r²SCAN": 0.0}}, {"form": "B", "Ni": {"height_A": -1.11, "neighbours_A": {"Ti": [2.66, 2.86, 2.99], "Mo": [2.67, 2.72, 2.72, 2.78, 2.78, 2.81, 3.0, 3.07, 3.11, 3.15]}, "next_atom_beyond_those_A": 3.76, "Voronoi_volume_A3": 15.8, "from_the_nearest_Mo_site_A": 0.09, "Bader_charge_e": -0.8, "moment_muB": 0.0}, "over_the_lowest_form_eV": {"r²SCAN": 0.04}}, {"form": "C", "Ni": {"height_A": -1.11, "neighbours_A": {"Mo": [2.66, 2.72, 2.74, 2.77, 2.8, 2.81, 2.99, 3.04, 3.1, 3.17], "Ti": [2.66, 2.8, 3.06]}, "next_atom_beyond_those_A": 3.71, "Voronoi_volume_A3": 15.8, "from_the_nearest_Mo_site_A": 0.11, "Bader_charge_e": -0.79, "moment_muB": 0.0}, "over_the_lowest_form_eV": {"r²SCAN": 0.07}}], "lowest_form_over_the_lowest_state_of_Ni_here_eV": {"r²SCAN": 0.0, "PBEsol": 0.0, "RPBE": 0.0}}, {"defect": "Ni in place of Mo, with one Mo vacancy", "searched": {"PET-MAD": {"starts": 312, "forms": 282, "paths": 647}, "r²SCAN": {"forms": 24, "paths": 16, "further_tops_looked_at": 2}}, "forms": [{"form": "A", "Ni": {"height_A": -1.16, "neighbours_A": {"Mo": [2.65, 2.68, 2.68, 2.77, 2.8, 3.05, 3.08, 3.09, 3.21], "Ti": [2.68, 2.74, 3.24]}, "next_atom_beyond_those_A": 3.63, "Voronoi_volume_A3": 17.0, "from_the_nearest_Mo_site_A": 0.1, "Bader_charge_e": -0.81, "moment_muB": -0.0}, "emptiest_Mo_site_before_it_was_emptied": {"height_A": -1.21, "neighbours_A": {"Mo": [2.68, 2.68, 2.69, 2.71, 2.74, 2.75, 3.12, 3.14, 3.19, 3.22], "Ti": [2.73, 3.05, 3.12]}, "next_atom_beyond_those_A": 3.61, "Voronoi_volume_A3": 16.2}, "nearest_atom_to_that_site_now_A": 2.57, "Ni_to_that_A": 2.84, "over_the_lowest_form_eV": {"r²SCAN": 0.0}}, {"form": "B", "Ni": {"height_A": -1.16, "neighbours_A": {"Ti": [2.65, 2.8, 3.12], "Mo": [2.65, 2.65, 2.68, 2.77, 2.81, 3.02, 3.08, 3.09, 3.2]}, "next_atom_beyond_those_A": 3.67, "Voronoi_volume_A3": 16.8, "from_the_nearest_Mo_site_A": 0.1, "Bader_charge_e": -0.83, "moment_muB": -0.0}, "emptiest_Mo_site_before_it_was_emptied": {"height_A": -1.19, "neighbours_A": {"Mo": [2.68, 2.7, 2.72, 2.73, 2.74, 2.76, 3.12, 3.15, 3.2, 3.22], "Ti": [2.74, 2.94, 3.27]}, "next_atom_beyond_those_A": 3.61, "Voronoi_volume_A3": 16.4}, "nearest_atom_to_that_site_now_A": 2.57, "Ni_to_that_A": 2.86, "over_the_lowest_form_eV": {"r²SCAN": 0.03}}, {"form": "C", "Ni": {"height_A": -1.17, "neighbours_A": {"Ti": [2.65, 2.98, 3.13], "Mo": [2.67, 2.71, 2.71, 2.73, 2.77, 3.02, 3.12, 3.16, 3.2]}, "next_atom_beyond_those_A": 3.54, "Voronoi_volume_A3": 17.7, "from_the_nearest_Mo_site_A": 0.07, "Bader_charge_e": -0.74, "moment_muB": 0.0}, "emptiest_Mo_site_before_it_was_emptied": {"height_A": -1.2, "neighbours_A": {"Mo": [2.66, 2.69, 2.71, 2.71, 2.73, 2.75, 3.13, 3.14, 3.15, 3.22], "Ti": [2.72, 3.0, 3.15]}, "next_atom_beyond_those_A": 3.6, "Voronoi_volume_A3": 16.1}, "nearest_atom_to_that_site_now_A": 2.57, "Ni_to_that_A": 2.63, "over_the_lowest_form_eV": {"r²SCAN": 0.06}}, {"form": "D", "Ni": {"height_A": -1.2, "neighbours_A": {"Mo": [2.66, 2.68, 2.7, 2.73, 2.75, 3.04, 3.07, 3.13, 3.17], "Ti": [2.67, 2.84]}, "next_atom_beyond_those_A": 3.35, "Voronoi_volume_A3": 17.2, "from_the_nearest_Mo_site_A": 0.06, "Bader_charge_e": -0.76, "moment_muB": -0.0}, "emptiest_Mo_site_before_it_was_emptied": {"height_A": -1.18, "neighbours_A": {"Mo": [2.67, 2.71, 2.72, 2.72, 2.74, 2.76, 3.12, 3.13, 3.16, 3.19], "Ti": [2.71, 2.9, 3.24]}, "next_atom_beyond_those_A": 3.59, "Voronoi_volume_A3": 16.1}, "nearest_atom_to_that_site_now_A": 2.58, "Ni_to_that_A": 2.76, "over_the_lowest_form_eV": {"r²SCAN": 0.09}}, {"form": "E", "Ni": {"height_A": -1.18, "neighbours_A": {"Mo": [2.63, 2.64, 2.67, 2.75, 2.82, 3.01, 3.04, 3.07, 3.08], "Ti": [2.65, 2.89, 3.17]}, "next_atom_beyond_those_A": 3.53, "Voronoi_volume_A3": 17.0, "from_the_nearest_Mo_site_A": 0.08, "Bader_charge_e": -0.78, "moment_muB": 0.0}, "emptiest_Mo_site_before_it_was_emptied": {"height_A": -1.19, "neighbours_A": {"Mo": [2.68, 2.7, 2.72, 2.73, 2.74, 2.76, 3.12, 3.15, 3.2, 3.22], "Ti": [2.74, 2.94, 3.27]}, "next_atom_beyond_those_A": 3.61, "Voronoi_volume_A3": 16.4}, "nearest_atom_to_that_site_now_A": 2.48, "Ni_to_that_A": 2.8, "over_the_lowest_form_eV": {"r²SCAN": 0.09}}, {"form": "F", "Ni": {"height_A": -1.2, "neighbours_A": {"Mo": [2.63, 2.68, 2.68, 2.71, 2.73, 2.81, 3.07, 3.14, 3.19], "Ti": [2.7, 2.9, 3.24]}, "next_atom_beyond_those_A": 3.56, "Voronoi_volume_A3": 16.2, "from_the_nearest_Mo_site_A": 0.06, "Bader_charge_e": -0.83, "moment_muB": 0.0}, "emptiest_Mo_site_before_it_was_emptied": {"height_A": -3.4, "neighbours_A": {"Mo": [2.68, 2.71, 2.73, 2.73, 2.73, 2.73, 2.73, 2.76, 3.12, 3.13, 3.14, 3.14, 3.15, 3.16]}, "next_atom_beyond_those_A": 4.39, "Voronoi_volume_A3": 15.6}, "nearest_atom_to_that_site_now_A": 2.61, "Ni_to_that_A": 3.12, "over_the_lowest_form_eV": {"r²SCAN": 0.61}}], "lowest_form_over_the_lowest_state_of_Ni_here_eV": {"r²SCAN": 2.63, "PBEsol": 2.62, "RPBE": 2.37}, "main_hops": [{"hop": 1, "between_forms": ["D", "E"], "atoms_that_move_A": [["Ni", 2.84]], "Ni_at_the_top": {"height_A": -1.08, "neighbours_A": {"Ti": [2.45, 3.01], "Mo": [2.56, 2.61, 2.72, 2.74, 3.11]}, "next_atom_beyond_those_A": 3.28, "Voronoi_volume_A3": 19.0, "Bader_charge_e": -0.67, "moment_muB": 0.0}, "top_over_its_two_ends_eV": {"r²SCAN": [0.79, 0.78]}, "top_over_the_lowest_form_eV": {"r²SCAN": 0.88}}, {"hop": 2, "between_forms": ["one that isn't listed", "one that isn't listed"], "atoms_that_move_A": [["Mo", 2.54]], "Mo_at_the_top": {"height_A": -1.15, "neighbours_A": {"Mo": [2.57, 2.7, 2.83, 3.08], "Ti": [2.67, 2.76], "Ni": [2.72]}, "next_atom_beyond_those_A": 3.35, "Voronoi_volume_A3": 19.6, "Bader_charge_e": -0.33, "moment_muB": 0.0}, "top_over_the_lowest_form_eV": {"r²SCAN": 1.1}}, {"hop": 3, "between_forms": ["one that isn't listed", "F"], "atoms_that_move_A": [["Mo", 2.53]], "Mo_at_the_top": {"height_A": -2.45, "neighbours_A": {"Mo": [2.57, 2.6, 2.68, 2.77, 2.83, 3.04, 3.21], "Ni": [2.59]}, "next_atom_beyond_those_A": 3.3, "Voronoi_volume_A3": 19.0, "Bader_charge_e": 0.15, "moment_muB": 0.0}, "top_over_the_lowest_form_eV": {"r²SCAN": 1.17}}, {"hop": 4, "between_forms": ["one that isn't listed", "one that isn't listed"], "atoms_that_move_A": [["Mo", 2.63]], "Mo_at_the_top": {"height_A": -2.51, "neighbours_A": {"Mo": [2.59, 2.62, 2.68, 2.75, 2.86, 3.02, 3.2], "Ni": [2.65]}, "next_atom_beyond_those_A": 3.27, "Voronoi_volume_A3": 19.0, "Bader_charge_e": 0.16, "moment_muB": -0.0}, "top_over_the_lowest_form_eV": {"r²SCAN": 1.18}}, {"hop": 5, "between_forms": ["D", "F"], "atoms_that_move_A": [["Mo", 2.65]], "Mo_at_the_top": {"height_A": -1.84, "neighbours_A": {"Mo": [2.64, 2.65, 2.68, 2.68, 2.82, 3.01, 3.14], "Ni": [2.64], "Ti": [3.03]}, "next_atom_beyond_those_A": 3.6, "Voronoi_volume_A3": 18.7, "Bader_charge_e": -0.02, "moment_muB": -0.0}, "top_over_its_two_ends_eV": {"r²SCAN": [1.11, 0.59]}, "top_over_the_lowest_form_eV": {"r²SCAN": 1.2}}], "lowest_route_along_[-111]": {"hops_in_a_repeat": 16, "repeat_A": {"[-111]": 7.28, "[1-12]": 2.57}, "highest_hop": 5, "migration_barrier_eV": {"r²SCAN": 1.2, "PBEsol": 1.08, "RPBE": 1.08}}, "lowest_route_along_[1-12]": {"hops_in_a_repeat": 16, "repeat_A": {"[-111]": 7.28, "[1-12]": 2.57}, "highest_hop": 5, "migration_barrier_eV": {"r²SCAN": 1.2, "PBEsol": 1.08, "RPBE": 1.08}}}, {"defect": "Ni as an interstitial, or on a site beside an interstitial Mo atom", "searched": {"PET-MAD": {"starts": 332, "forms": 63, "paths": 227}, "r²SCAN": {"forms": 10, "paths": 8, "further_tops_looked_at": 4}}, "forms": [{"form": "A", "Ni": {"height_A": -0.33, "neighbours_A": {"Mo": [2.22, 2.22, 2.46, 2.5], "Ti": [2.24, 2.29]}, "next_atom_beyond_those_A": 2.87, "Voronoi_volume_A3": 11.8, "from_the_nearest_Mo_site_A": 1.81, "Bader_charge_e": -1.3, "moment_muB": 0.0}, "over_the_lowest_form_eV": {"r²SCAN": 0.0}}, {"form": "B", "Ni": {"height_A": -0.33, "neighbours_A": {"Mo": [2.21, 2.24, 2.43, 2.52], "Ti": [2.21, 2.33]}, "next_atom_beyond_those_A": 2.87, "Voronoi_volume_A3": 11.8, "from_the_nearest_Mo_site_A": 1.72, "Bader_charge_e": -1.29, "moment_muB": 0.0}, "over_the_lowest_form_eV": {"r²SCAN": 0.05}}, {"form": "C", "Ni": {"height_A": -0.35, "neighbours_A": {"Mo": [2.17, 2.25, 2.41, 2.59], "Ti": [2.2, 2.35]}, "next_atom_beyond_those_A": 2.9, "Voronoi_volume_A3": 11.9, "from_the_nearest_Mo_site_A": 1.53, "Bader_charge_e": -1.28, "moment_muB": 0.0}, "over_the_lowest_form_eV": {"r²SCAN": 0.44}}, {"form": "D", "Ni": {"height_A": -0.34, "neighbours_A": {"Ti": [2.14, 2.43], "Mo": [2.14, 2.29, 2.33]}, "next_atom_beyond_those_A": 2.82, "Voronoi_volume_A3": 12.2, "from_the_nearest_Mo_site_A": 1.46, "Bader_charge_e": -1.24, "moment_muB": 0.0}, "over_the_lowest_form_eV": {"r²SCAN": 1.66}}], "lowest_form_over_the_lowest_state_of_Ni_here_eV": {"r²SCAN": 1.6, "PBEsol": 1.69, "RPBE": 1.7}, "main_hops": [{"hop": 1, "between_forms": ["D", "C"], "atoms_that_move_A": [["Ni", 2.93]], "Ni_at_the_top": {"height_A": -0.52, "neighbours_A": {"Ti": [2.13], "Mo": [2.13, 2.32, 2.39, 2.6]}, "next_atom_beyond_those_A": 2.81, "Voronoi_volume_A3": 12.8, "Bader_charge_e": -1.14, "moment_muB": 0.0}, "top_over_its_two_ends_eV": {"r²SCAN": [0.48, 1.7]}, "top_over_the_lowest_form_eV": {"r²SCAN": 2.14}}], "lowest_route_along_[-111]": {"hops_in_a_repeat": 8, "repeat_A": {"[-111]": 1.82, "[1-12]": 12.86}, "highest_hop": 1, "migration_barrier_eV": {"r²SCAN": 2.14, "PBEsol": 2.09, "RPBE": 1.97}}, "lowest_route_along_[1-12]": {"hops_in_a_repeat": 8, "repeat_A": {"[-111]": 1.82, "[1-12]": 12.86}, "highest_hop": 1, "migration_barrier_eV": {"r²SCAN": 2.14, "PBEsol": 2.09, "RPBE": 1.97}}}], "result": {"in the perfect crystal": {"carried_in_r²SCAN_by": "Ni in place of Mo, with one Mo vacancy", "activation_energy_eV": {"r²SCAN": 4.04, "PBEsol": 3.87, "RPBE": 3.63}}, "along [-111]": {"carried_in_r²SCAN_by": "Ni as an interstitial, or on a site beside an interstitial Mo atom", "activation_energy_eV": {"r²SCAN": 3.74, "PBEsol": 3.7, "RPBE": 3.45}}, "along [1-12]": {"carried_in_r²SCAN_by": "Ni as an interstitial, or on a site beside an interstitial Mo atom", "activation_energy_eV": {"r²SCAN": 3.74, "PBEsol": 3.7, "RPBE": 3.45}}, "segregation_energy_eV_negative_if_bound": {"r²SCAN": -0.44, "PBEsol": -0.42, "RPBE": -0.42}, "easiest_top_over_the_lowest_state_in_the_perfect_crystal_eV": {"r²SCAN": 3.3, "PBEsol": 3.28, "RPBE": 3.03}, "easiest_direction_less_the_perfect_crystal_eV": {"r²SCAN": -0.3, "PBEsol": -0.17, "RPBE": -0.18}, "agreement": "The methods agree on the sign. In r²SCAN, PBEsol and RPBE the activation energy is lower along the interface. They span 0.13 eV, or 43% of the largest.", "with_the_segregation_energy_counted": {"about": "That difference plus the segregation energy is the change in the activation energy of the flux of Ni, while it's dilute and in equilibrium with the perfect crystal. A strongly bound one soon fills its sites, and then gains less.", "easiest_direction_less_the_perfect_crystal_eV": {"r²SCAN": -0.74, "PBEsol": -0.58, "RPBE": -0.6}, "agreement": "The methods agree on the sign. In r²SCAN, PBEsol and RPBE that flux has a lower activation energy along the interface. They span 0.16 eV, or 22% of the largest."}, "log10_rates": {"about": "The common logarithm of (kT/h) exp(−E/kT), per second, with that activation energy as E. The prefactor is assumed, and entropies and correlation are left out, so it may be off by a few powers of ten.", "at_100_C": {"easiest direction": {"r²SCAN": -37.6, "PBEsol": -37.1, "RPBE": -33.7, "spread": 3.9}, "perfect crystal": {"r²SCAN": -41.7, "PBEsol": -39.4, "RPBE": -36.1, "spread": 5.6}}, "at_400_C": {"easiest direction": {"r²SCAN": -14.9, "PBEsol": -14.6, "RPBE": -12.7, "spread": 2.2}, "perfect crystal": {"r²SCAN": -17.1, "PBEsol": -15.8, "RPBE": -14.0, "spread": 3.1}}}}, "structures": {"of": "Ni as an interstitial, or on a site beside an interstitial Mo atom, at the interface, relaxed in r²SCAN", "cell_A": [[7.2762, 2.5725, 0.0], [-1.819, 12.8626, 0.0], [1.4082, 1.3979, 23.1221]], "interface_at_z_A": 11.56, "symbols": "N N N N N N N N N N N N N Ti Ti Ti Ti Ti Ti Ti Ti Ti Ti Ti Ti Ti Mo Mo Mo Mo Mo Mo Mo Mo Mo Mo Mo Mo Mo Mo Ti Ti Ti Ti Ti Ti Ti Ti Ti Ti Ti Ti Ti N N N N N N N N N N N N N Ti Ti Ti Ti Ti Ti Ti Ti Ti Ti Ti Ti Ti N N N N N N N N N N N N N Ti Ti Ti Ti Ti Ti Ti Ti Ti Ti Ti Ti Ti Mo Mo Mo Mo Mo Mo Mo Mo Mo Mo Mo Mo Mo Mo Mo Mo Mo Mo Mo Mo Mo Mo Mo Mo Mo Mo Mo Mo Mo Mo Mo Mo Mo Mo Mo Mo Mo Mo Mo Mo Mo Mo Mo Mo Mo Mo Mo Mo Mo Mo Mo Mo Mo Mo Mo Mo Mo Mo Mo Mo Mo Mo Mo Mo Mo Mo Mo Mo Mo Mo Ni", "lowest_form_A": [[0.02, 13.75, 18.85], [1.5, 11.16, 18.86], [6.19, 3.46, 18.85], [5.85, 13.73, 18.86], [7.36, 11.15, 18.87], [1.68, 6.02, 18.86], [2.94, 13.74, 18.85], [4.42, 11.15, 18.86], [5.99, 8.58, 18.86], [7.6, 6.03, 18.85], [3.03, 8.58, 18.87], [4.64, 6.02, 18.85], [3.26, 3.46, 18.85], [1.85, 2.61, 20.04], [1.47, 12.88, 20.05], [6.18, 5.19, 20.03], [5.85, 15.46, 20.05], [-0.0, 10.3, 20.05], [1.55, 7.74, 20.03], [4.77, 2.6, 20.05], [4.37, 12.88, 20.05], [5.86, 10.31, 20.04], [7.5, 7.76, 20.02], [2.92, 10.3, 20.05], [4.52, 7.74, 20.02], [3.21, 5.19, 20.02], [-0.44, 14.19, 22.39], [3.23, 3.9, 22.43], [2.43, 6.52, 22.39], [1.53, 9.12, 22.4], [0.56, 11.66, 22.37], [5.93, 3.9, 22.41], [5.13, 6.5, 22.4], [4.26, 9.12, 22.4], [3.32, 11.68, 22.38], [2.31, 14.2, 22.38], [7.82, 6.48, 22.42], [6.98, 9.1, 22.39], [6.07, 11.69, 22.39], [5.07, 14.22, 22.37], [4.35, 12.86, 12.72], [6.08, 10.32, 12.89], [1.42, 12.88, 12.75], [2.94, 10.3, 12.84], [4.68, 7.79, 12.74], [6.18, 5.18, 12.73], [0.04, 10.31, 12.77], [1.7, 7.73, 12.77], [3.27, 5.18, 12.73], [4.71, 2.6, 12.73], [0.34, 5.17, 12.75], [1.81, 2.6, 12.73], [5.79, 15.46, 12.73], [2.94, 12.03, 13.95], [4.54, 9.47, 13.98], [0.01, 12.03, 13.94], [1.55, 9.44, 13.97], [3.19, 6.9, 13.91], [4.7, 4.32, 13.92], [5.89, 12.04, 13.96], [0.25, 6.88, 13.96], [1.78, 4.32, 13.92], [3.26, 1.74, 13.93], [6.12, 6.91, 13.92], [7.61, 4.32, 13.93], [4.36, 14.59, 13.92], [2.91, 13.74, 15.12], [4.46, 11.18, 15.16], [-0.02, 13.75, 15.13], [1.5, 11.17, 15.16], [3.09, 8.6, 15.16], [4.64, 6.04, 15.13], [5.84, 13.74, 15.13], [0.14, 8.6, 15.18], [1.71, 6.03, 15.14], [3.23, 3.46, 15.13], [6.04, 8.6, 15.17], [7.57, 6.04, 15.13], [6.15, 3.46, 15.13], [1.48, 12.89, 16.4], [3.0, 10.31, 16.41], [5.82, 15.46, 16.4], [0.06, 10.32, 16.41], [1.63, 7.73, 16.41], [3.21, 5.16, 16.39], [4.4, 12.89, 16.4], [5.95, 10.31, 16.42], [7.54, 7.73, 16.4], [1.79, 2.6, 16.39], [4.58, 7.74, 16.4], [6.14, 5.17, 16.38], [4.72, 2.6, 16.39], [1.47, 14.6, 17.66], [2.97, 12.02, 17.66], [7.63, 4.32, 17.66], [0.05, 12.02, 17.66], [1.56, 9.44, 17.66], [3.12, 6.87, 17.65], [4.4, 14.6, 17.66], [5.9, 12.02, 17.66], [7.45, 9.44, 17.65], [1.75, 4.31, 17.65], [4.5, 9.44, 17.66], [6.08, 6.88, 17.65], [4.69, 4.31, 17.65], [4.6, 14.11, 1.46], [0.96, 1.24, 1.48], [0.06, 3.82, 1.51], [6.44, 8.97, 1.48], [5.52, 11.55, 1.46], [1.87, 14.11, 1.47], [2.77, 3.82, 1.51], [1.89, 6.4, 1.5], [0.98, 8.98, 1.46], [0.05, 11.54, 1.46], [5.5, 3.82, 1.5], [4.62, 6.4, 1.51], [3.72, 8.98, 1.47], [2.78, 11.55, 1.46], [3.7, 12.83, 3.69], [5.51, 15.4, 3.69], [6.43, 5.11, 3.71], [5.51, 7.69, 3.71], [4.61, 10.26, 3.69], [0.97, 12.83, 3.69], [1.88, 2.54, 3.71], [0.96, 5.11, 3.71], [0.06, 7.69, 3.69], [-0.85, 10.26, 3.68], [4.6, 2.54, 3.7], [3.7, 5.11, 3.71], [2.79, 7.69, 3.7], [1.89, 10.26, 3.68], [2.8, 11.55, 5.92], [4.61, 14.12, 5.92], [5.52, 3.83, 5.93], [4.61, 6.4, 5.93], [3.7, 8.98, 5.92], [0.07, 11.56, 5.9], [0.97, 1.26, 5.93], [0.06, 3.83, 5.93], [6.42, 8.97, 5.93], [5.52, 11.54, 5.91], [1.89, 14.12, 5.92], [2.79, 3.83, 5.93], [1.87, 6.4, 5.92], [0.97, 8.97, 5.91], [1.91, 10.27, 8.12], [3.73, 12.87, 8.13], [4.62, 2.55, 8.16], [3.68, 5.08, 8.15], [2.74, 7.63, 8.08], [-0.8, 10.32, 8.07], [5.54, 15.44, 8.14], [6.43, 5.11, 8.16], [5.49, 7.66, 8.15], [4.61, 10.26, 8.16], [0.99, 12.87, 8.13], [1.89, 2.54, 8.17], [0.95, 5.08, 8.15], [0.03, 7.68, 8.13], [0.94, 8.98, 10.34], [2.76, 11.67, 10.31], [1.97, 14.17, 10.39], [2.77, 3.8, 10.4], [1.78, 6.28, 10.36], [5.73, 11.89, 10.24], [4.7, 14.24, 10.36], [5.54, 3.84, 10.4], [4.55, 6.29, 10.37], [3.44, 8.62, 10.28], [0.18, 11.67, 10.35], [1.03, 1.29, 10.4], [7.29, 6.36, 10.39], [6.45, 8.87, 10.37], [4.57, 10.28, 11.23]], "top_of_the_easiest_route_A": [[0.02, 13.75, 18.85], [1.5, 11.16, 18.86], [6.19, 3.46, 18.85], [5.85, 13.73, 18.86], [7.36, 11.15, 18.87], [1.68, 6.02, 18.86], [2.94, 13.74, 18.85], [4.42, 11.15, 18.86], [5.99, 8.58, 18.86], [7.6, 6.03, 18.85], [3.03, 8.58, 18.87], [4.64, 6.02, 18.85], [3.26, 3.46, 18.85], [1.85, 2.61, 20.04], [1.47, 12.88, 20.05], [6.18, 5.19, 20.03], [5.85, 15.46, 20.05], [-0.0, 10.3, 20.05], [1.55, 7.74, 20.03], [4.77, 2.6, 20.05], [4.37, 12.88, 20.05], [5.86, 10.31, 20.04], [7.5, 7.76, 20.02], [2.92, 10.3, 20.05], [4.52, 7.74, 20.02], [3.21, 5.19, 20.02], [-0.44, 14.19, 22.39], [3.23, 3.9, 22.43], [2.43, 6.52, 22.39], [1.53, 9.12, 22.4], [0.56, 11.66, 22.37], [5.93, 3.9, 22.41], [5.13, 6.5, 22.4], [4.26, 9.12, 22.4], [3.32, 11.68, 22.38], [2.31, 14.2, 22.38], [7.82, 6.48, 22.42], [6.98, 9.1, 22.39], [6.07, 11.69, 22.39], [5.07, 14.22, 22.37], [4.31, 12.88, 12.74], [5.86, 10.3, 12.76], [1.4, 12.88, 12.73], [2.91, 10.3, 12.76], [4.52, 7.75, 12.76], [6.02, 5.15, 12.96], [-0.04, 10.31, 12.74], [1.56, 7.76, 12.78], [3.13, 5.2, 12.77], [4.69, 2.58, 12.76], [0.19, 5.18, 12.78], [1.77, 2.61, 12.72], [5.78, 15.47, 12.72], [2.9, 12.02, 13.94], [4.44, 9.46, 13.93], [-0.03, 12.03, 13.93], [1.49, 9.46, 13.94], [3.07, 6.91, 13.94], [4.58, 4.3, 13.98], [5.83, 12.02, 13.93], [0.12, 6.9, 13.94], [1.68, 4.33, 13.93], [3.21, 1.74, 13.92], [6.02, 6.91, 13.96], [7.57, 4.32, 13.96], [4.33, 14.6, 13.94], [2.87, 13.74, 15.14], [4.4, 11.17, 15.14], [-0.06, 13.75, 15.14], [1.46, 11.17, 15.13], [3.02, 8.61, 15.14], [4.56, 6.06, 15.17], [5.8, 13.74, 15.13], [0.07, 8.61, 15.14], [1.63, 6.05, 15.15], [3.16, 3.46, 15.14], [5.97, 8.61, 15.14], [7.53, 6.05, 15.16], [6.11, 3.44, 15.18], [1.45, 12.88, 16.4], [2.97, 10.32, 16.4], [5.8, 15.46, 16.4], [0.03, 10.31, 16.4], [1.58, 7.74, 16.4], [3.15, 5.17, 16.4], [4.38, 12.88, 16.4], [5.91, 10.32, 16.4], [7.48, 7.75, 16.4], [1.75, 2.59, 16.4], [4.53, 7.75, 16.4], [6.1, 5.17, 16.41], [4.68, 2.59, 16.4], [1.46, 14.6, 17.66], [2.96, 12.02, 17.66], [7.62, 4.31, 17.67], [0.03, 12.02, 17.65], [1.54, 9.44, 17.66], [3.1, 6.88, 17.65], [4.38, 14.6, 17.66], [5.89, 12.02, 17.66], [7.43, 9.44, 17.65], [1.73, 4.31, 17.66], [4.48, 9.44, 17.65], [6.06, 6.88, 17.66], [4.68, 4.31, 17.66], [4.66, 14.13, 1.46], [1.02, 1.26, 1.48], [0.13, 3.84, 1.51], [6.51, 8.99, 1.48], [5.58, 11.57, 1.46], [1.93, 14.13, 1.48], [2.84, 3.84, 1.5], [1.96, 6.42, 1.5], [1.04, 9.0, 1.46], [0.11, 11.56, 1.46], [5.57, 3.84, 1.5], [4.69, 6.42, 1.51], [3.78, 8.99, 1.47], [2.84, 11.57, 1.46], [3.82, 12.86, 3.68], [5.63, 15.43, 3.7], [6.56, 5.14, 3.71], [5.64, 7.72, 3.7], [4.73, 10.29, 3.67], [1.08, 12.86, 3.69], [2.01, 2.57, 3.71], [1.09, 5.14, 3.7], [0.18, 7.72, 3.68], [-0.73, 10.29, 3.68], [4.73, 2.57, 3.7], [3.83, 5.14, 3.71], [2.92, 7.72, 3.69], [2.0, 10.29, 3.68], [2.97, 11.59, 5.9], [4.8, 14.16, 5.92], [5.71, 3.87, 5.94], [4.8, 6.44, 5.93], [3.89, 9.02, 5.91], [0.25, 11.59, 5.91], [1.16, 1.3, 5.94], [0.24, 3.86, 5.91], [6.6, 9.03, 5.9], [5.7, 11.59, 5.9], [2.07, 14.16, 5.92], [2.98, 3.87, 5.92], [2.07, 6.47, 5.88], [1.14, 9.03, 5.9], [2.12, 10.32, 8.12], [3.94, 12.86, 8.13], [4.86, 2.56, 8.14], [3.96, 5.19, 8.15], [3.03, 7.78, 8.08], [-0.61, 10.32, 8.13], [5.79, 15.44, 8.14], [6.69, 5.19, 8.19], [5.78, 7.75, 8.16], [4.84, 10.32, 8.11], [1.22, 12.87, 8.14], [2.13, 2.59, 8.14], [1.22, 5.26, 7.98], [0.29, 7.77, 8.1], [1.24, 9.09, 10.36], [3.12, 11.61, 10.35], [2.2, 14.08, 10.4], [3.41, 3.81, 10.44], [2.11, 6.6, 10.37], [5.82, 11.6, 10.34], [4.97, 14.11, 10.4], [5.85, 3.62, 10.34], [4.69, 6.42, 10.34], [3.94, 9.05, 10.36], [0.39, 11.6, 10.37], [1.34, 1.26, 10.37], [8.34, 6.88, 10.24], [6.63, 9.08, 10.35], [6.83, 5.6, 11.04]]}, "run_times": ["search for forms and paths on the learned potential PET-MAD, 25 runs (127 to 176 atoms): 2 to 3,895 s each on 8 vCPUs (AMD EPYC, AMD EPYC 9755, Intel Xeon).", "search for forms and paths on the learned potential PET-MAD, 3 runs (129 to 176 atoms): 86 to 5,943 s each on 16 vCPUs (AMD EPYC 9755).", "force constants on the learned potential PET-MAD, from which DFT's optimiser starts, 28 runs (174 to 176 atoms): 53 to 354 s each on 8 vCPUs (AMD EPYC 9755).", "r²SCAN relaxations of forms, paths and saddles in the DFT code, 31 runs (174 to 176 atoms): 39 to 249 s each on one H100.", "r²SCAN single point, with a search for lower electronic states, in the DFT code, 26 runs (127 to 176 atoms): 25 to 90 s each on one H100.", "PBEsol stresses of the perfect crystal, for its lattice, in the DFT code (1 atoms): 5 s on 16 vCPUs (AMD EPYC).", "PBEsol single point, with a search for lower electronic states, in the DFT code, 14 runs (127 to 176 atoms): 26 to 50 s each on one H100.", "RPBE stresses of the perfect crystal, for its lattice, in the DFT code (1 atoms): 4 s on 16 vCPUs (AMD EPYC).", "RPBE single point, with a search for lower electronic states, in the DFT code, 14 runs (127 to 176 atoms): 18 to 42 s each on one H100.", "r²SCAN single point, with a search for lower electronic states, in the DFT code (175 atoms): 56 s on one H200.", "PBEsol single point, with a search for lower electronic states, in the DFT code (175 atoms): 27 s on one H200.", "RPBE single point, with a search for lower electronic states, in the DFT code (175 atoms): 27 s on one H200.", "r²SCAN relaxations of forms, paths and saddles in the DFT code, 13 runs (127 to 129 atoms): 566 to 23,342 s each on 16 vCPUs (AMD EPYC 9755, Intel Xeon 6975P-C, Intel Xeon Platinum 8488C).", "r²SCAN relaxations of forms, paths and saddles in the DFT code, in which at least one calculation stopped for want of memory: 3,402 s on 16 vCPUs (AMD EPYC 9755).", "r²SCAN relaxations of forms, paths and saddles in the DFT code (129 atoms): 1,734 s on 32 vCPUs (AMD EPYC 9755).", "r²SCAN single point, with a search for lower electronic states, in the DFT code (128 atoms): 387 s on 16 vCPUs (AMD EPYC).", "PBEsol single point, with a search for lower electronic states, in the DFT code (128 atoms): 217 s on 16 vCPUs (AMD EPYC).", "RPBE single point, with a search for lower electronic states, in the DFT code (128 atoms): 160 s on 16 vCPUs (AMD EPYC)."]}